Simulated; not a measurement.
{"formula": "Mn2TaGa", "space_group": "Fm-3m", "property": "optical response and colour of a metal", "method": {"name": "r²SCAN", "program": "our DFT code", "known_error": "In our tests on 21 metals, its reflectance near 633 nm missed the measured one by 4 percentage points in the median, but by 19 to 28 in copper, TiN and AuAl₂, and in an earlier test by 38 in VN."}, "notes": ["The spectrum is that of independent particles, without local fields or spin–orbit coupling. The free electrons' damping isn't calculated, but taken as 0.1 eV. The transitions between bands are smeared by 0.1 eV, and their lifetimes, which would smooth peaks and dips, are left out.", "A reflectance is a flat surface's at normal incidence, and the colour is that of its mirror reflection in daylight. They and ε are means over polarisations. The film is free-standing and has that mean ε, and the sunlight is AM1.5G. The sphere is far smaller than the wavelength, and a value for a range is a mean over photon energy. The dip is the lowest clear local minimum from 390 to 750 nm, and its place is only rough.", "These are the figures of the magnetic order that is given, and can change much with that order. The plasma energy and colour can be far off if the moments are false.", "The lowest plasmon is taken as the first energy at which ε₁ rises through zero with an ε₂ under 2, or under 5 if that zero is sharp. The strongest peak of energy loss can lie far higher. Over 8 eV ε₁ often grazes zero, so the plasmon can be many eV wide, and another zero could have counted. Its energy hasn't been tested against measurement.", "The remaining notes are on the crystal's structure and ground state.", "The magnetic orders were compared without spin–orbit coupling, which is strong on Ta, and can change which is lowest.", "r²SCAN can give a metal moments that are too large, or that the real one lacks, and can choose the wrong order.", "r²SCAN's large moments on Mn made several metals' volumes over 5% too large in our tests."], "values": {"unscreened_plasma_energy_of_free_electrons_eV": 3.95, "lowest_plasmon_eV": 19.23, "interband_onset_eV": null, "reflectance_percent": {"450 nm": 50, "550 nm": 46, "633 nm": 50, "650 nm": 51}, "permittivity_at_633_nm": {"ε1": 2.2, "ε2": 18}, "dip_in_reflectance": {"wavelength_nm": 520, "reflectance_percent": 45}, "interband_ε2": {"0.5 eV": 23, "0.75 eV": 23, "1 eV": 36, "1.25 eV": 34, "1.5 eV": 29, "2 eV": 18, "3 eV": 18, "5 eV": 12}, "colour_CIELAB": {"L*": 74, "a*": 5, "b*": -3, "C*": 6}, "sunlight_absorbed_by_an_opaque_piece_percent": 46, "daylight_through_a_10_nm_film_percent": 27, "absorption_of_a_small_sphere_in_water_um2_per_um3": {"400 to 700 nm": 12, "700 to 1350 nm": 4.6}, "mean_interband_ε2_from_800_to_2500_nm": 30}, "structure": {"cell": {"a": 6.152}, "sites": [["Mn", "8c", 0.25, 0.25, 0.25], ["Ta", "4a", 0, 0, 0], ["Ga", "4b", 0.5, 0.5, 0.5]], "relaxed_in": "r²SCAN", "starting_structure": "a calculated one from the Alexandria database"}, "ground_state": {"method": "r²SCAN", "program": "our DFT code", "energy_above_hull_meV_per_atom": 68, "magnetic_order": "ferrimagnetic"}, "repeats": [{"of": "a metal's optical spectrum", "report": ["Where the record gives no value, any figure that this repeat has for it isn't a value either.", "Optical spectrum by independent particles, in VASP with r²SCAN, on the structure that r²SCAN relaxed in our DFT code, without local fields or spin–orbit coupling. It takes from our DFT code what the highest bands add to ε₁. The free electrons' damping isn't calculated, but taken as 0.1 eV. VASP smears the transitions by 0.16 eV, against 0.1 in our DFT code, so more of the lowest ones' absorption can show at 0.5 eV.", "The free electrons' plasma energy is 3.96 eV. The mean ε₁ first rises through zero at 0.66 eV, but with an ε₂ of 28 that is too damped to count as a plasmon. The lowest zero that is sharp, or has little loss, is the plasmon at 19.26 eV.", "The transitions between bands give a mean ε₂ of 25 at 0.5 eV, 34 at 1 eV, 18 at 2 eV, 18 at 3 eV and 12 at 5 eV. Up to 8 eV, it has peaks of 36 at 1.1 eV, 19 at 2.8 eV and 17 at 4.6 eV. It is already over 1 at 0.3 eV, the lowest energy that is looked at, so no onset is given. A clear window, in which it stays under 1 just above the plasmon, is looked for only where the plasmon lies under 5 eV.", "At 633 nm (1.96 eV) the mean ε is 2.4 + 18i, which carries no surface plasmon at this wavelength, so that the quality −ε₁/ε₂ counts as 0, and a flat surface reflects 50%, as a mean over polarisations.", "It reflects 50% at 450 nm, 46% at 550 nm and 51% at 650 nm, with a dip to 45% at 528 nm. In daylight that is a lightness L* of 74, with a* = 4 (red is positive and green negative) and b* = −3 (yellow is positive and blue negative), for a chroma of 5.", "An opaque piece absorbs 46% of sunlight (AM1.5G), and a free film 10 nm thick would pass 26% of daylight.", "A sphere of it in water, far smaller than the wavelength, has a cross-section for absorption, in μm² for each μm³, of 12 from 400 to 700 nm and 4.6 from 700 to 1350 nm, as means over photon energy. It has no strong, clear peak between 0.5 and 5 eV, but rises to 43 by 5 eV. The sphere's plasmon needs ε₁ near −3.5 and a small ε₂.", "From 800 to 2500 nm the transitions between bands give a mean ε₂ of 30. Within that range their ε₂ is 25 at 0.5 eV, 24 at 0.75 eV, 34 at 1 eV, 35 at 1.25 eV and 29 at 1.5 eV.", "These values are from the mean of the spectra on several k-meshes, whose plasma energies are 4.0, 4.0 and 4.0 eV."]}], "notes_on_the_results": {"notes": ["The mean ε₁ first rises through zero at 0.66 eV, but with an ε₂ of 26 that is too damped to count as a plasmon. The lowest zero that is sharp, or has little loss, is the plasmon at 19.23 eV.", "Up to 8 eV, the mean ε₂ of the transitions between bands has local peaks of 37 at 1.1 eV, 20 at 2.8 eV and 17 at 4.6 eV. It is already over 1 at 0.3 eV, the lowest energy that is looked at, so no onset is given. A clear window, in which it stays under 1 just above the plasmon, is looked for only where the plasmon lies under 5 eV.", "Between 0.5 and 5 eV, a small sphere of it in water absorbs with its most prominent peak at 3.40 eV, where its cross-section for each volume is 26 μm² per μm³ and ε is 1.1 + 12i. By 5 eV that cross-section has risen further, to 44. The sphere's plasmon needs ε₁ near −3.5 and a small ε₂."]}, "run_times": {"this_property": ["Our DFT code, r²SCAN single point with independent-particle optics (4 atoms, 15×15×15 k-mesh, 66 bands, k·p interpolation between the k-points, spin-polarised): 2.8 min on 4 vCPUs (Intel Xeon)."]}}